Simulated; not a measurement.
{"formula": "Fe0.75La0.25Pd3", "space_group": "Pm-3m", "property": "random alloy", "of": {"alloy": "Fe1-xLaxPd3", "x": 0.25}, "method": {"name": "r²SCAN on a special quasirandom cell of 64 atoms, at 0 K and without the entropy of mixing", "program": "The DFT code, and icet 4.0 for the arrangement", "known_error": "We have no test on such alloys, and in our tests on eight alloys of two metals, the mixing energy missed the measured or fitted one by 17 meV per atom on average, and by 48 in Cu–Au."}, "notes": ["In our tests on metals, r²SCAN made strong magnets' moments 14% too large on average, and gave moments to many that have no magnetic order, which can also shift a mixing energy.", "The cell holds only 4 La atoms, so it is a rough stand-in for a random alloy.", "The distances are means over each shared site's 12 nearest atoms.", "r²SCAN puts the magnetic metals Cr, Fe and Co too low in energy beside many of their compounds, so one that has been made can seem unstable, most of all where that element is among its competing phases. In our tests, the formation energies of CoSb, Co₂P, Zr₂Co, HfCo₂, FeGe, FeSi and Cr₃Si lay about 0.1 to 0.2 eV per atom above measured ones, but those of Pt's alloys with Cr or Fe (CrPt₃, FePt, FePt₃ and Fe₃Pt) lay about as far below."], "values": {"mixing_energy_meV_per_atom": 50.4, "interaction_parameter_eV_per_shared_site": 1.076, "formation_energy_eV_per_atom": -0.272, "net_spin_moment_μB_per_atom": 0.83, "mean_sizes_of_spin_moments_in_atomic_spheres_μB": {"Fe": 3.61, "Pd": 0.25}, "density_g_per_cm3": 10.64, "volume_Å3_per_atom": 15.45, "volume_above_vegards_law_percent": 0.6, "mean_nearest_neighbour_distances_Å": {"Fe–Pd": 2.76, "La–Pd": 2.89}}, "structure": {"cell": {"a": 3.953}, "sites": [[{"Fe": 0.75, "La": 0.25}, "1a", 0, 0, 0], ["Pd", "3c", 0, 0.5, 0.5]], "relaxed_in": "r²SCAN", "starting_structure": "one between the relaxed FePd3 and LaPd3, both begun in the structure of FePd3, which is a calculated one from the Materials Project"}, "ground_state": {"method": "r²SCAN", "program": "dft", "energy_above_hull_meV_per_atom": 52}, "notes_on_the_results": {"notes": ["The mixing energy takes the end members on the cell's own k-points, and would be 50.3 meV per atom with them on their usual meshes. In our tests on small cells of metals, the k-points left errors of up to 4 meV per atom in the mixing energy.", "The cell's spins were started in the ferromagnetic order that was found for FePd3. No other start was tried, so a lower state may exist, and a real alloy's spins may be disordered. The mixing energy is taken from each end member's own lowest state, which for LaPd3 has no moments.", "The structure is the supercell's average, in FePd3's symmetry, and the atoms lie up to 0.20 Å from its sites. A learned potential took the relaxation's first steps, and DFT finished it.", "The formation energy is relative to ferromagnetic bcc Fe, double hcp La and fcc Pd (ferromagnetic in r²SCAN, unlike the real metal; the moments lower that metal by about 10 meV per Pd atom)."]}, "run_times": {"this_property": ["r²SCAN single point, 10 runs: from 3 s (4 atoms, 256 k-points, spin-polarised) to 41 s (16 atoms, 256 k-points, spin-polarised, light settings) on 4 vCPUs, summing to 2.1 min.", "r²SCAN relaxation, 3 runs (spin-polarised, 5 steps): from 14 s (4 atoms, 686 k-points) to 55 s (4 atoms, 3,456 k-points) on 4 vCPUs, summing to 97 s.", "r²SCAN single point (4 atoms, 686 k-points, spin-polarised, light settings): 8 s on 4 vCPUs (AMD EPYC).", "r²SCAN single point with band energies (4 atoms, 3,456 k-points, bands at 140 k-points, spin-polarised): 20 s on 4 vCPUs (Intel Xeon Platinum 8375C).", "The learned potential PET-MAD, first guess at the structure, which DFT may not use (4 atoms): 12 s on 4 vCPUs (AMD EPYC).", "r²SCAN single point, 6 runs (4 atoms): from 4 s (686 k-points, light settings) to 7 s (2,000 k-points, spin-polarised) on 4 vCPUs (AMD EPYC), summing to 31 s.", "r²SCAN single point (64 atoms, 5×5×5 k-mesh, spin-polarised): 12 min on 16 vCPUs (AMD EPYC).", "r²SCAN relaxation, 2 runs (4 atoms, 4 steps): 4 s (500 k-points) and 11 s (2,916 k-points) on 4 vCPUs (AMD EPYC).", "r²SCAN relaxation (64 atoms, 60 k-points, spin-polarised, 3 steps): 9.1 min on 16 vCPUs (AMD EPYC).", "r²SCAN single point with band energies (4 atoms, 686 k-points, bands at 118 k-points): 7 s on 4 vCPUs (AMD EPYC).", "The learned potential PET-OMat, relaxations of the shaken end members, with the choice of their supercell (64 atoms): 21 s on 4 vCPUs (AMD EPYC).", "icet and the learned potential PET-OMat, search for a special quasirandom structure, and its relaxation to start DFT from (64 atoms): 27 s on 4 vCPUs (AMD EPYC).", "Together these used 6.1 vCPU-hours.", "Its runs, timed or not, include those on its pure end members."]}}